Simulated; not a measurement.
{"formula": "TiMoN2", "space_group": "P4/mmm", "property": "Bader charges", "method": {"name": "r²SCAN, with Bader's analysis of the density", "program": "our DFT code", "known_error": "In our tests on over 100 crystals, our DFT code's and VASP's mean charges of an element differed by 0.01 e in the median, and by about 0.3 e at most, in perchlorates, where our DFT code's match a calculation with all the electrons."}, "notes": ["Sites are numbered by element in the order of the structure's list, and are given only where an element's atoms differ by 0.05 e or more.", "A Bader charge is not an oxidation state: in a salt it's usually smaller, and in an alloy it also counts how the atoms share the space.", "Our own script averages the atoms' charges, and gives any maximum of the density on a bond between two like atoms of a non-metal or metalloid to those atoms.", "Electrons between the atoms, as in an electride, count as an atom's unless the density has a maximum there."], "caution": "The crystal's structure or ground state is in some doubt; see the notes after the results.", "structure": {"cell": {"a": 3.03, "c": 4.3}, "sites": [["Ti", "1a", 0, 0, 0], ["Mo", "1d", 0.5, 0.5, 0.5], ["N", "1b", 0, 0, 0.5], ["N", "1c", 0.5, 0.5, 0]], "relaxed_in": "r²SCAN", "starting_structure": "an ordered model of a disordered alloy, made by putting other elements into a structure from the Materials Project or the Crystallography Open Database and relaxing it with the learned potential PET-OMat"}, "values": {"mean_charges_e": {"Ti": 1.83, "Mo": 1.62, "N": -1.73}, "charges_of_unlike_sites_e": {"N1": -1.7, "N2": -1.75}, "mean_basin_volumes_Å3": {"Ti": 7.8, "Mo": 10.9, "N": 10.4}}, "ground_state": {"method": "r²SCAN", "program": "our DFT code", "energy_above_hull_meV_per_atom": 195, "magnetic_order": "antiferromagnetic"}, "notes_on_the_results": {"notes": ["The remaining notes are on the crystal's structure and ground state.", "Only some starts reach its moments, and DFT often gives such a metal moments that the real one lacks, so this one's may not be real."]}, "run_times": {"this_property": ["Our DFT code, r²SCAN single point with Bader charges (8 atoms, 1,024 k-points, spin-polarised): 21 s on 4 vCPUs (AMD EPYC)."]}}